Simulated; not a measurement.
{"property": "formation energy and charge levels of a defect in a 2D semiconductor or insulator", "host": "monolayer SnS (puckered)", "formula": "SnS", "defect": "Pb on a site of Sn", "symbol": "Pb_Sn", "series": ["Atoms on a site of Sn, in monolayer SnS, with what is put in changing", "Monolayers with Pb on the site of a cation, with the host changing"], "method": "Plane-wave PAW DFT in our DFT code, on a free-standing monolayer that repeats only in its plane, with no symmetry and no vibrations. r²SCAN+rVV10 made 74 rough relaxations in a cell of 48 sites at one k-point, from different sites, remade bonds, random moves and net spins, and from the lowest neutral shapes among 120 relaxations in a learned potential. The search had no starts from the learned potential PET-MAD. In 3,051 other cases its starts gave a neutral form over 0.1 eV (4% of a typical gap) below the other first starts' in 1.0%, and such a form of another defect in 2.4%. That test covered only neutral states. r²SCAN+rVV10 relaxed the lowest few at each charge in the main cell of 100 sites at Γ, and HSE06, which has no dispersion here, relaxed the lowest few of those, and each charge's shape at the next. r²SCAN+rVV10 also tried HSE06's lowest. rev-vdW-DF2 relaxed only r²SCAN+rVV10's lowest, or failing that HSE06's. Each of these three functionals has its own lattice, which is held. Forces were brought under 0.025 eV/Å. The charges from −2 to +2 were tried. The screened hybrid is a single point on HSE06's structure. It is r²SCAN with a share of exact exchange that follows the sheet's calculated screening, from 10% at short range to 100% at long range. Spin–orbit coupling is only in the values that name it, which are single points with any moment along the normal. Each listed charge's lowest state in the main cell was tested by our DFT code's search for lower electronic states. A charged cell is corrected to a lone defect by our own form of the dielectric-slab correction (after Komsa and others, Phys. Rev. X 4, 031044), with r²SCAN+rVV10's static polarisabilities and the far atoms' potentials.", "lab_check_and_known_error": "This kind missed its lab check for levels, sites and ionisation energies, and passed it for the type of doping. The levels were measured by tunnelling in Mo and W dichalcogenides on substrates, while these sheets are free, and are themselves uncertain by 0.1 to 0.35 eV. With spin–orbit shifts added, HSE06's one-electron levels missed 21 measured depths by 0.30 eV on average (14% of the gap, against a mark of 10%), mostly by being shallower, and ordered 87% of clearly different pairs rightly. Its charge transition levels missed 12 by 0.29 eV (15%), the screened hybrid's by 0.27 (14%), and both ordered only 55% rightly. HSE06 had the measured type of doping in 24 of 26 cases, and the site, shape or spin in 10 of 14, some of them measured on thicker crystals, and two hosts' ionisation energies missed by 3% on average. Before doubtful measurements were set aside those were 25 of 29, 10 of 15 and, for three hosts, 6%. No formation energy was checked against a measurement. In r²SCAN+rVV10, and mostly in Mo and W dichalcogenides, a cell about twice as large moved formation energies and levels by 0.02 eV on average (under 1% of the mean energy or gap), though a shallow carrier's can move by 0.2. In that functional VASP repeated 49 formation energies to 0.02 eV on average (0.7% of their mean size), and 99 levels to under 0.01 eV (0.3% of the gap). In 59 cases from across this kind, a search with three times the starts found an HSE06 state that was over 0.1 eV lower (4% of a typical gap) at 10 of 195 charges, by up to 0.85 eV, though at none in a Mo or W dichalcogenide.", "definitions": "A defect counts as named while its guests stay near their sites and no other atom leaves its own by most of a bond. Other defects of the same atoms, such as swaps, weren't searched in full. Charge transition levels are thermodynamic, between the lowest shapes and spins found at each charge, and include the weakly screened energy of charging a sheet in vacuum. Of the band gaps, only the screened hybrid's and G₀W₀'s have that energy too, so a level just beyond another method's edge (a negative depth) can be inside a free sheet's gap. The screened hybrid's depths can be a few tenths of an eV too large, as its gap is mostly wider than G₀W₀'s and lacks spin–orbit coupling. A substrate or a dielectric would narrow the gap, and make donors and acceptors shallower. A carrier spreads over the cell if its mean weight on the outer half of the atoms is over 60% of that on all. A charge that is only such a carrier isn't counted, and a method that doesn't hold a charge has no value for its levels. A defect that is positive at mid-gap acts as a donor, and one that is negative as an acceptor, while a neutral one may still be a deep trap. There two charges are given where a level lies within 0.1 eV, and a neutral defect's spread carrier counts as given up. The screening length is 2π times the in-plane polarisability. One-electron levels are Kohn–Sham eigenvalues above that method's valence band, aligned by the far atoms with no charge correction. They're among the ten bands on either side of the last filled one, less those that spread over the cell. Without spin or spin–orbit coupling each holds two electrons. HSE06's solid reservoirs have r²SCAN+rVV10's cells, which are scaled to its own minimum unless they hold layers, chains or molecules. In a limit that is rich in one of the host's elements, the monolayer sets the other's, and no further compound is considered. A method in which the monolayer is unstable against its elements has no such limits. Heights count from the bent sheet, and nearest atoms are in Å from the defect's middle, with z along the normal. Moments are Hirshfeld's. A small v is a vacancy.", "notes": ["Pb_Sn(+2) fits the model of its charge poorly, so its correction is less sure.", "At the charge -1, HSE06 didn't hold a further electron at the defect.", "At the charge -2, r²SCAN+rVV10 didn't hold a further electron at the defect.", "In the screened hybrid the charge +2 isn't listed as stable, since it's the lowest only at Fermi levels where the perfect sheet itself traps carriers, or within 0.05 eV of those."], "host_values": {"lattice_constants_Å": {"HSE06": [3.965, 4.439], "r²SCAN+rVV10": [3.959, 4.353], "rev-vdW-DF2": [4.053, 4.243]}, "bonds_in_HSE06_Å": {"Sn–S": [2.57, 2.66]}, "band_gap_eV": {"HSE06": 2.23, "screened hybrid": 3.08, "r²SCAN+rVV10": 1.87, "rev-vdW-DF2": 1.51, "r²SCAN+rVV10 with spin–orbit coupling": 1.79, "G₀W₀ from r²SCAN, on HSE06's structure": 3.07}, "valence_band_from_the_vacuum_eV": {"HSE06": -5.21, "screened hybrid": -5.67, "r²SCAN+rVV10": -4.95, "rev-vdW-DF2": -4.79, "r²SCAN+rVV10 with spin–orbit coupling": -4.96}, "static_screening_length_in_r²SCAN+rVV10_Å": 79.6, "carriers_trapped_by_the_perfect_sheet": {"about": "In the same cells and methods, the sheet with no defect was searched for a pair of holes or of electrons that traps itself, from joined atoms and broken bonds, and in HSE06 for a single carrier, from a few distortions. A positive depth means that they are lower trapped than in the band, and a negative one that the state is metastable. No barrier to trapping was calculated, and none of this was checked against a measurement.", "states": [{"carriers": "an electron", "structure_in_HSE06": "Of the host's atoms, these have drawn together: S–Sn from 3.37 to 2.67 Å. Of the host's atoms, these have drawn apart: S–Sn from 2.66 to 3.12 Å, S–Sn from 2.66 to 3.15 Å and S–Sn from 2.66 to 3.26 Å. The sheet bends by 0.3 Å across the cell. The largest moment is 0.31 μB, on Sn.", "transition": "(0/-1)", "below_the_conduction_band_eV": {"HSE06": -0.44, "screened hybrid": -0.01}}, {"carriers": "two electrons", "structure_in_HSE06": "Of the host's atoms, these have drawn together: S–Sn from 3.37 to 2.61 Å, S–Sn from 3.37 to 2.69 Å, S–Sn from 3.37 to 2.75 Å and Sn–Sn from 4.16 to 3.01 Å. Of the host's atoms, these have drawn apart: S–Sn from 2.66 to 3.18 Å, S–Sn from 2.66 to 3.24 Å and S–Sn from 2.66 to 3.52 Å. The sheet bends by 0.4 Å across the cell.", "transition": "(0/-2)", "below_the_conduction_band_eV": {"HSE06": -0.16, "screened hybrid": 0.28, "r²SCAN+rVV10": -0.3}}, {"carriers": "a hole", "structure_in_HSE06": "No bond is made or broken. The sheet bends by 0.2 Å across the cell. The largest moment is 0.32 μB, on Sn.", "transition": "(+1/0)", "above_the_valence_band_eV": {"HSE06": -0.15, "screened hybrid": 0.23}}, {"carriers": "two holes", "structure_in_HSE06": "Of the host's atoms, these have drawn together: S–Sn from 3.37 to 2.60 Å (×2). Of the host's atoms, these have drawn apart: S–Sn from 2.66 to 3.47 Å (×2). The sheet bends by 0.5 Å across the cell.", "transition": "(+2/0)", "above_the_valence_band_eV": {"HSE06": -0.08, "screened hybrid": 0.26, "r²SCAN+rVV10": -0.36}}]}, "formation_energy_eV_per_formula_unit": {"HSE06": -0.82, "r²SCAN+rVV10": -0.77, "rev-vdW-DF2": -0.83}}, "formation_energy_when_neutral_eV": {"from fcc Pb and α-Sn": {"HSE06": -0.24, "r²SCAN+rVV10": -0.25, "rev-vdW-DF2": -0.06}, "on the two limits": "They are lower bounds, since a guest's own compounds with the host's elements may form first, which can raise them by several eV.", "Sn-rich, with Pb from fcc Pb": {"HSE06": -0.24, "r²SCAN+rVV10": -0.25, "rev-vdW-DF2": -0.06}, "S-rich, with Pb from fcc Pb": {"HSE06": -1.06, "r²SCAN+rVV10": -1.02, "rev-vdW-DF2": -0.9}}, "charge_with_the_Fermi_level_at_mid_gap": {"HSE06": "0", "screened hybrid": "0", "r²SCAN+rVV10": "0", "rev-vdW-DF2": "0"}, "charges_stable_within_the_gap": {"HSE06": [0], "screened hybrid": [0]}, "charge_transition_levels": [{"transition": "(+2/+1)", "caution": "Some of these results are doubtful; see the notes after them.", "from_the_vacuum_eV": {"HSE06": -5.14, "screened hybrid": -5.31}, "above_the_valence_band_eV": {"HSE06": 0.07, "screened hybrid": 0.36}, "below_the_conduction_band_eV": {"HSE06": 2.17, "screened hybrid": 2.72}, "notes_on_the_results": {"caution": ["The defect overlaps its images, so this value depends on the cell's size. In HSE06 and the screened hybrid the perfect sheet's own level for trapped holes is deeper than this one or within 0.2 eV of it, so in this step the defect holds them little better, if at all. In HSE06 the charge +1 is never the lowest (negative U)."]}}, {"transition": "(+1/0)", "caution": "Some of these results are doubtful; see the notes after them.", "from_the_vacuum_eV": {"HSE06": -5.38, "screened hybrid": -5.48}, "above_the_valence_band_eV": {"HSE06": -0.17, "screened hybrid": 0.19}, "below_the_conduction_band_eV": {"HSE06": 2.4, "screened hybrid": 2.9}, "notes_on_the_results": {"caution": ["The defect overlaps its images, so this value depends on the cell's size. In HSE06 and the screened hybrid the perfect sheet's own level for trapped holes is deeper than this one or within 0.2 eV of it, so in this step the defect holds them little better, if at all. In HSE06 the charge +1 is never the lowest (negative U)."]}}, {"transition": "(+2/0)", "from_the_vacuum_eV": {"HSE06": -5.26, "screened hybrid": -5.4, "r²SCAN+rVV10": -5.29, "rev-vdW-DF2": -5.19, "r²SCAN+rVV10 with spin–orbit coupling": -5.3}, "above_the_valence_band_eV": {"HSE06": -0.05, "screened hybrid": 0.27, "r²SCAN+rVV10": -0.34, "rev-vdW-DF2": -0.4, "r²SCAN+rVV10 with spin–orbit coupling": -0.34}, "below_the_conduction_band_eV": {"HSE06": 2.28, "screened hybrid": 2.81, "r²SCAN+rVV10": 2.21, "rev-vdW-DF2": 1.91, "r²SCAN+rVV10 with spin–orbit coupling": 2.12}, "notes_on_the_results": {"caution": ["In HSE06 and the screened hybrid the perfect sheet's own level for trapped holes is deeper than this one or within 0.2 eV of it, so in this step the defect holds them little better, if at all."]}}], "agreement_of_the_methods": "HSE06, r²SCAN+rVV10 and rev-vdW-DF2 agree on the sign of the formation energy from the elements, and span 0.19 eV, or 76% of the largest. HSE06, screened hybrid, r²SCAN+rVV10 and rev-vdW-DF2 agree on its charge at mid-gap. From the vacuum, the 2 functionals' (+2/+1) levels span 0.17 eV, or 8% of HSE06's gap. From the vacuum, the 2 functionals' (+1/0) levels span 0.10 eV, or 4% of HSE06's gap. From the vacuum, the 4 functionals' (+2/0) levels span 0.21 eV, or 9% of HSE06's gap.", "states": [{"charge": 2, "method": "HSE06", "net_spin_μB": 0, "structure": "One Pb lies 0.14 Å outwards from a site of Sn, with 3 S at 2.67, 2.73 and 2.79 Å. Of the host's atoms, these have drawn together: S–Sn from 3.37 to 2.60 Å (×2). Of the host's atoms, these have drawn apart: S–Sn from 2.66 to 3.46 Å and S–Sn from 2.66 to 3.47 Å. The sheet bends by 0.5 Å across the cell.", "Bader_charges_e": ["Pb +1.03"], "one_electron_levels_in_the_gap_eV": {"HSE06": ["1.56: empty, 54% on S, 45% on Sn"], "r²SCAN+rVV10 with spin–orbit coupling": ["0.98 (×2): empty"]}, "charge_correction_eV": 1.95, "nearest_atoms": ["Pb 0.00 0.00 1.62", "S -0.07 0.46 -1.01", "S 2.02 -1.81 1.25", "S -2.08 -1.81 1.19", "S 1.89 2.71 1.04", "S -2.19 3.07 0.90"], "next_states_found": [{"higher_by_eV": {"HSE06": 0.05}, "net_spin_μB": 0, "structure": "One Pb lies 0.06 Å outwards and 0.23 Å sideways from a site of Sn, with 3 S at 2.64, 2.74 and 2.96 Å. From it, that site's other neighbours are 1 S at 3.31 Å. Of the host's atoms, these have drawn together: S–Sn from 3.37 to 2.57 Å, S–Sn from 3.37 to 2.66 Å and S–Sn from 3.37 to 2.80 Å. Of the host's atoms, these have drawn apart: S–Sn from 2.66 to 3.52 Å. The sheet bends by 0.5 Å across the cell."}]}, {"charge": 1, "method": "HSE06", "net_spin_μB": 1, "structure": "One Pb lies 0.09 Å outwards and 0.08 Å sideways from a site of Sn, with 3 S at 2.67, 2.74 and 2.78 Å. The sheet bends by 0.3 Å across the cell.", "largest_moments_μB": ["Sn 0.31", "S 0.11", "S 0.11", "S 0.08", "S 0.08", "S 0.05"], "Bader_charges_e": ["Pb +1.03"], "one_electron_levels_in_the_gap_eV": {"HSE06": ["0.56: down, empty, 56% on S, 44% on Sn"]}, "charge_correction_eV": 0.53, "nearest_atoms": ["Pb 0.00 0.00 1.56", "S -0.03 0.44 -1.07", "S 2.02 -1.81 1.20", "S -2.05 -1.83 1.16", "S 1.93 2.68 1.05", "S -2.05 2.81 0.98"]}, {"charge": 0, "method": "HSE06", "net_spin_μB": 0, "structure": "One Pb lies 0.08 Å sideways from a site of Sn, with 3 S at 2.66 and 2.78 (×2) Å.", "Bader_charges_e": ["Pb +1.03"], "one_electron_levels_in_the_gap_eV": {"HSE06": [], "r²SCAN+rVV10 with spin–orbit coupling": []}, "nearest_atoms": ["Pb 0.00 0.00 1.49", "S 0.00 0.41 -1.14", "S -2.05 -1.84 1.11", "S 2.04 -1.84 1.11", "S 1.96 2.62 1.06", "S -1.97 2.62 1.06"]}], "run_times": ["r²SCAN+rVV10 single point in our DFT code (48 atoms): 20 s on 4 vCPUs (AMD EPYC).", "r²SCAN+rVV10 rough relaxations of the search, up to eight in turn, in our DFT code, 16 runs (48 atoms): 32 to 1,117 s each on 4 vCPUs (AMD EPYC 9755).", "relaxations with a learned potential, and not DFT (48 atoms): 2 s on one shared H100.", "r²SCAN+rVV10 single point in our DFT code, 4 runs (100 atoms): 27 to 87 s each on 16 vCPUs (AMD EPYC, AMD EPYC 9755).", "r²SCAN+rVV10 relaxation in our DFT code, 8 runs (100 atoms): 94 to 292 s each on 16 vCPUs (AMD EPYC 9755, Intel Xeon 6975P-C).", "HSE06 single point in our DFT code (100 atoms): 14 s on one H100.", "HSE06 relaxation in our DFT code, 8 runs (100 atoms): 12 to 24 s each on one H100.", "HSE06 search for a lower electronic state in our DFT code, 4 runs (100 atoms): 30 to 35 s each on one H100.", "r²SCAN+rVV10 search for a lower electronic state in our DFT code, 3 runs (100 atoms): 160 to 229 s each on 16 vCPUs (AMD EPYC 9755, Intel Xeon 6975P-C).", "screened hybrid single point in our DFT code (100 atoms): 29 s on one H100.", "screened hybrid single point with a search for a lower electronic state in our DFT code, 3 runs (100 atoms): 45 to 76 s each on one H100.", "rev-vdW-DF2 single point in our DFT code (100 atoms): 29 s on 16 vCPUs (AMD EPYC).", "rev-vdW-DF2 relaxation with a search for a lower electronic state in our DFT code, 3 runs (100 atoms): 103 to 350 s each on 16 vCPUs (AMD EPYC 9755).", "r²SCAN+rVV10 spin–orbit single point in our DFT code (100 atoms): 15 s on one H200.", "r²SCAN+rVV10 spin–orbit single point with a search for a lower electronic state in our DFT code, 2 runs (100 atoms): 11 to 14 s each on one H100."]}